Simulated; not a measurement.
{"formula": "PbGa2Br8", "space_group": "C2/m", "property": "band gap", "method": {"name": "HSE06, without phonons or spin–orbit coupling, but for the values that name the coupling", "program": "dft", "known_error": "In our tests on ten halides of Tl or Pb, HSE06 without spin–orbit coupling missed the measured gap by 0.3 eV on average, either way."}, "notes": ["HSE06's band edges were sought on its k-mesh, at points where the ground state's bands lie at or near their edges, and where its own levels pointed to a narrower gap. So a place that symmetry doesn't fix is usually taken from those bands, and is only rough.", "The change that spin–orbit coupling makes to the gap is from HSE06 made self-consistent with it.", "In our tests on five halides of Tl or Pb, HSE06's gap with the coupling was 0.4 to 1.0 eV narrower than the measured one.", "Coordinates of k are in the reciprocal axes of the conventional cell."], "structure": {"cell": {"a": 14.119, "b": 8.023, "c": 6.66, "beta": 96.64}, "sites": [["Pb", "2a", 0, 0, 0], ["Ga", "4i", 0.1855, 0, 0.6333], ["Br", "4i", 0.185, 0, 0.2792], ["Br", "4i", 0.3414, 0, 0.7748], ["Br", "8j", 0.0984, 0.2331, 0.7301]], "relaxed_in": "r²SCAN+rVV10", "starting_structure": "a calculated one, made by putting other elements into a structure from the Materials Project or the Crystallography Open Database and relaxing it with the learned potential PET-OMat"}, "values": {"band_gap_eV": 4.14, "gap_type": "indirect", "valence_top_at": "near k = (0.73, 0.07, −0.18)", "conduction_bottom_at": "near k = (0, 0, 0.22)", "least_direct_gap_eV": 4.35, "least_direct_gap_at": "near k = (0.03, 0, 0.15)", "band_gap_with_spin_orbit_eV": 3.68, "least_direct_gap_with_spin_orbit_eV": 3.91}, "ground_state": {"method": "r²SCAN+rVV10", "program": "dft", "energy_above_hull_meV_per_atom": 21, "band_gap_eV": 3.48, "band_gap_with_spin_orbit_eV": 3.12, "magnetic_order": "none"}, "notes_on_the_results": {"notes": ["The remaining notes are on the crystal's structure and ground state.", "The crystal lies 21 meV per atom above another structure of this formula, one from Alexandria in space group C2/c."]}, "run_times": {"this_property": ["HSE06 single point with band energies, 2 runs (11 atoms): 17 s (12 k-points, bands at 5 k-points) and 21 s (18 k-points, bands at 7 k-points) on 16 vCPUs (Intel Xeon).", "HSE06+SOC single point with band energies (11 atoms, 12 k-points, bands at 5 k-points): 71 s on 16 vCPUs (Intel Xeon).", "Together these used 29 vCPU-minutes."]}}